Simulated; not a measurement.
{"formula": "RbCrP2O5S2", "space_group": "C2", "property": "refractive index and optical absorption", "method": {"name": "r²SCAN by independent particles, moved to HSE06's gap, without excitons, local fields, phonons or spin–orbit coupling", "program": "dft", "known_error": "We have no test on magnets, and in our tests on 54 other crystals with direct gaps over 1.2 eV, it missed the refractive index measured below the gap by 3% on average."}, "notes": ["In a magnet one shift for all transitions is crude, and those within an ion's own shell, which colour many such crystals, are missing.", "The onsets share the error of HSE06's gap. In our tests on 44 magnetic insulators of 3d metals, HSE06 missed the measured gap, mostly an edge of absorption, by 0.7 eV on average, and was usually too wide.", "Coordinates of k are in the reciprocal axes of the conventional cell.", "The remaining notes are on the crystal's structure and ground state.", "r²SCAN can choose the wrong magnetic order, or give one to a crystal that really has none."], "caution": "The crystal's structure or ground state is in some doubt; see the notes after the results.", "values": {"refractive_index_at_long_wavelengths": 1.75, "electronic_permittivity": 3.05, "refractive_index_at_589_nm": 1.78, "refractive_index_at_589_nm_by_polarisation": {"at 45° from a": 1.74, "along b": 1.74, "at 37° from c": 1.86}, "birefringence_at_long_wavelengths": 0.09, "birefringence_at_589_nm": 0.113, "abbe_number": 28, "onset_of_direct_absorption_at_1_per_μm_eV": 3.96, "onset_above_band_gap_eV": 0.04, "onset_of_direct_absorption_at_10_per_μm_eV": 4.85, "direct_absorption_at_589_nm_per_μm": 0, "efficiency_of_an_ideal_solar_cell_0.5_μm_thick_by_direct_absorption_percent": 0.0}, "structure": {"cell": {"a": 7.35, "b": 8.738, "c": 6.606, "beta": 97.34}, "sites": [["Rb", "2a", 0, 0, 0], ["Cr", "2b", 0, 0.6317, 0.5], ["P", "4c", 0.1988, 0.3065, 0.5666], ["O", "2b", 0, 0.2294, 0.5], ["O", "4c", 0.1654, 0.4696, 0.6317], ["O", "4c", 0.1873, 0.7885, 0.6093], ["S", "4c", 0.1709, 0.6741, 0.2115]], "relaxed_in": "r²SCAN", "starting_structure": "a calculated one from the Open Quantum Materials Database"}, "ground_state": {"method": "r²SCAN", "program": "dft", "energy_above_hull_meV_per_atom": 46, "magnetic_order": "ferromagnetic", "kind_of_order_is_decided_in_this_method": false}, "notes_on_the_results": {"notes": ["Every transition is moved up by 1.30 eV, which makes the least direct gap 3.94 eV, as in HSE06. The band gap in HSE06 is 3.92 eV, and without phonons nothing is absorbed between the two.", "The transition across r²SCAN's least direct gap, at a point near k = (0.47, 0, −0.4), is weak: its Kane energy 2|p|²/m is 0.07 eV, as a mean over polarisations. The first transition at that point whose mean Kane energy is 1 eV or more lies 2.38 eV higher.", "Some polarisation reaches 1 per μm at 3.94 eV, and at 4.10 eV all of them do, a spread of 0.16 eV. The first polarisation lies along b and the last at 42° from a, 90° apart.", "Up to 11 eV, the mean ε₂, smoothed by 0.1 eV, has peaks of 0.42 at 4.2 eV, 1.7 at 5.4 eV, 2.2 at 6.5 eV and 3.6 at 10.5 eV.", "The remaining notes are on the crystal's structure and ground state.", "The magnetic order is undecided, since the lowest states are too close to rank with confidence.", "The gap depends on the order: in r²SCAN and on the same k-points, another state, with opposed spins and no net moment, has a gap that is 0.06 eV wider.", "Without a U, the gap in r²SCAN of a compound with moments on an open d shell can be several times too narrow."]}, "run_times": {"this_property": ["HSE06 single point with band energies (11 atoms, 42 k-points, bands at 7 k-points, spin-polarised): 47 s on 16 vCPUs (Intel Xeon).", "r²SCAN single point with independent-particle optics (11 atoms, 196 k-points, 86 bands, k·p interpolation between the k-points, spin-polarised): 57 s on 16 vCPUs (Intel Xeon).", "r²SCAN single point with independent-particle optics (11 atoms, 196 k-points, 1 k-point for the optics, 26 empty bands, spin-polarised): 42 s on 16 vCPUs (Intel Xeon).", "Together these used 39 vCPU-minutes."]}}